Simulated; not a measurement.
{"formula": "NiRu3Al4", "space_group": "Pmmm", "property": "surface energy and work function", "of": {"face": "(0 1 1)", "terminations": ["RuAl, with RuAl at 0.91 Å and RuAl at 1.81 Å beneath it as cut", "NiAl, with RuAl at 0.95 Å beneath it as cut"]}, "method": {"name": "r²SCAN on a slab", "program": "dft", "known_error": "In our r²SCAN tests, work functions were 0.2 eV too low on average and up to 0.7 (37 faces of 16 crystals), and five elements' mean surface energies within 21% of measurement; compounds' are untested."}, "notes": ["The slab has no spin, so any moment that Ni would take up at the face is left out.", "The surface stress is rough: in our test on one face of a metal, it went from 0.8 to 1.9 N/m with the mesh and the thickness.", "The slab's two sides differ, so its energy and stress are their means, and any pair of numbers is in the order of the terminations.", "The slab is bare and stoichiometric. A learned potential (PET-OMat) chose its cut and starting positions, from which r²SCAN relaxed it, with its middle held. A reconstruction may have been missed, and no other thickness was tried."], "structure": {"cell": {"a": 3.009, "b": 4.14, "c": 8.295}, "sites": [["Ni", "1a", 0, 0, 0], ["Ru", "1c", 0, 0, 0.5], ["Ru", "2r", 0, 0.5, 0.2397], ["Al", "1f", 0.5, 0.5, 0], ["Al", "1h", 0.5, 0.5, 0.5], ["Al", "2s", 0.5, 0, 0.25]], "relaxed_in": "r²SCAN", "starting_structure": "a calculated one from the Alexandria database", "slab": {"atoms": 24, "thickness_A": 11.1, "surface_cell": {"a": 3.01, "b": 9.27, "gamma": 90.0}}}, "values": {"mean_surface_energy_J_per_m2": 2.69, "work_function_eV": [4.2, 4.19], "mean_tensile_surface_stress_averaged_over_directions_N_per_m": 1.3, "outer_atoms_move_out_from_slab_middle_A": [{"Al": -0.18, "Ru": -0.12}, {"Al": -0.17, "Ni": -0.25}]}, "ground_state": {"method": "r²SCAN", "program": "dft", "energy_above_hull_meV_per_atom": 6, "magnetic_order": "none"}, "notes_on_the_results": {"notes": ["The cut breaks 28.7 Ru–Al (2.56 to 2.63 Å), 14.3 Al–Al (2.93 Å), 14.3 Ni–Al (2.56 Å), 7.2 Ni–Ru (2.87 Å) and 7.2 Ru–Ru (2.99 Å) bonds per nm², for the two new faces together.", "Another cut of this face gives 2.72 J/m², as the mean of its two sides."]}, "run_times": {"this_property": ["The learned potential PET-OMat, first guess at the structure, which DFT may not use (8 atoms): 14 s on 4 vCPUs (Intel Xeon).", "The learned potential PET-OMat, screening and relaxations of candidate slabs, 4 runs (at most 112 atoms): from 33 s (1 face) to 2.6 min (12 faces) on 16 vCPUs (AMD EPYC), summing to 4.6 min.", "r²SCAN relaxation in a fixed cell, 5 runs (cell with vacuum, 5 steps): from 22 s (16 atoms, 108 k-points) to 2.1 min (48 atoms, 24 k-points) on 16 vCPUs (Intel Xeon), summing to 4.4 min.", "r²SCAN single point, 9 runs: from 17 s (8 atoms, 2,016 k-points) to 65 s (24 atoms, 108 k-points, cell with vacuum) on 16 vCPUs, summing to 5.5 min.", "Together these used 3.9 vCPU-hours.", "These runs were for 5 cuts of its faces together."]}}